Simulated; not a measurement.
{"formula": "V5GaAl2", "space_group": "I4/mmm", "property": "magnetic ordering temperature, exchange couplings and magnons", "method": {"name": "r²SCAN linear response, with a classical Monte Carlo", "program": "The DFT code and UppASD 6.0.2"}, "notes": ["The spins are turned slightly, with all the electrons free to relax, and the energy is mapped on E = −Σ J e·e over pairs of unit vectors, so a positive J favours parallel spins.", "The response is on a k-mesh of 1,125 points, with 92 empty bands and a smearing of 0.1 eV.", "The model leaves out anisotropy, which can hold a collinear order against a small gain.", "The Curie–Weiss temperature is much rougher than an ordering temperature, and can have the wrong sign where couplings compete.", "A coupling's neighbours are the number of such pairs that an atom of its first site has, on average.", "An element's sites are numbered as they come in the structure."], "caution": "Some of these results are doubtful; see the notes after them.", "structure": {"cell": {"a": 3.695, "c": 16.377}, "sites": [["V", "2a", 0, 0, 0], ["V", "8g", 0, 0.5, 0.1256], ["Ga", "2b", 0, 0, 0.5], ["Al", "4e", 0, 0, 0.249]], "relaxed_in": "r²SCAN", "starting_structure": "a calculated one from the Alexandria database"}, "values": {"neel_temperature_K": null, "mean_field_temperature_K": null, "curie_weiss_temperature_K": -335, "model_keeps_the_order": false, "magnon_bandwidth_meV": null, "mean_spins_with_what_they_induce_μB": {"V2": 0.62}, "chief_couplings": [{"pair": "V2–V2", "distance_Å": 2.61, "neighbours": 4, "spins": "opposed", "J_meV": -25.7}, {"pair": "V2–V2", "distance_Å": 3.7, "neighbours": 2, "spins": "parallel", "J_meV": -18.5}, {"pair": "V2–V2", "distance_Å": 3.7, "neighbours": 2, "spins": "parallel", "J_meV": -5.1}, {"pair": "V2–V2", "distance_Å": 4.07, "neighbours": 1, "spins": "opposed", "J_meV": 7.0}, {"pair": "V2–V2", "distance_Å": 4.11, "neighbours": 1, "spins": "parallel", "J_meV": 33.9}, {"pair": "V2–V2", "distance_Å": 4.87, "neighbours": 4, "spins": "opposed", "J_meV": 11.5}, {"pair": "V2–V2", "distance_Å": 5.53, "neighbours": 2, "spins": "parallel", "J_meV": 6.7}, {"pair": "V2–V2", "distance_Å": 5.53, "neighbours": 2, "spins": "parallel", "J_meV": -4.7}, {"pair": "V2–V2", "distance_Å": 5.84, "neighbours": 8, "spins": "opposed", "J_meV": -4.0}, {"pair": "V2–V2", "distance_Å": 8.46, "neighbours": 2, "spins": "parallel", "J_meV": -4.8}, {"pair": "V2–V2", "distance_Å": 8.46, "neighbours": 2, "spins": "parallel", "J_meV": 1.8}]}, "ground_state": {"method": "r²SCAN", "program": "dft", "energy_above_hull_meV_per_atom": 64, "magnetic_order": "antiferromagnetic"}, "notes_on_the_results": {"notes": ["With all its spins parallel, the crystal lies 9.9 meV per spin above this order in r²SCAN, which is far less than in the model. So its spins don't follow the model, and none of these values can be relied on.", "In this calculation it is a metal.", "All of one atom's couplings add up to: V2 +99.7 meV. In such a sum each counts as positive where it favours this order. The model fades them out between 7 and 14 Å, and each sum is of the faded ones, though the chief couplings are given whole. Couplings that aren't listed change these sums markedly. In the model, parallel spins lie 93 meV per spin above this order, with the structure held.", "Cooled in UppASD, the model ends in a spiral or canted state, 14 meV per spin below this order. That gain is 21.6% of the cooled state's energy. In that state the V2–V2 pairs at 2.61 Å that are opposed in this order have a mean cosine of +0.02, and the V2–V2 pairs at 3.70 Å that are parallel in this order have a mean cosine of −0.48.", "In a classical Monte Carlo (UppASD) the cooled state orders at 267 K, against 500 K in mean field. Since that state isn't the collinear order that was calculated, neither of its temperatures is given as a value. Couplings from small turns may not hold so far from the calculated order, so they suggest only that turning some spins would lower it. In one direction its order has next to no stiffness, since its layers or chains are hardly coupled or since couplings cancel, and a lone layer or chain of such spins never quite orders. So the Monte Carlo's figure is only an estimate: the temperature at which the order spreads across the finite sample that was simulated, or across one of its layers. Whether and where the real crystal orders would depend on its anisotropy and on quantum fluctuations, which are left out.", "The remaining notes are on the crystal's structure and ground state.", "DFT often gives a metal weak moments that the real one lacks, so this one's may not be real."]}, "run_times": {"this_property": ["r²SCAN single point (8 atoms, 128 k-points, spin-polarised, light settings): 11 s on 4 vCPUs (AMD EPYC).", "r²SCAN single point with exchange couplings (8 atoms, 1,125 k-points, spin-polarised): 39 min on 16 vCPUs (AMD EPYC).", "UppASD, classical Heisenberg Monte Carlo temperature scan with the model's ground state (4 spins and 860 couplings per cell, supercells of some thousands of spins): 3.2 min on 16 vCPUs (Intel Xeon).", "Together these used 11 vCPU-hours."]}}